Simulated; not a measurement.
{"formula": "NaLiTcBr6", "space_group": "P-31c", "property": "effective masses", "method": {"name": "r²SCAN+rVV10 without spin–orbit coupling or phonons, as the bare bands' conductivity masses, averaged over each edge's carriers at 300 K", "program": "The DFT code and BoltzTraP2 26.3.1"}, "notes": ["A carrier's mass is the harmonic mean over directions.", "The distance to the next band is the least at one k-point, among the states within 0.1 eV of the edge.", "The masses are averaged over magnetic domains.", "The moments are held in their order, which a real crystal may have lost at 300 K. Another order, even of nearly the same energy, can halve or double a heavy mass.", "The remaining notes are on the crystal's structure and ground state.", "Without a U, the gap in r²SCAN+rVV10 of a compound with moments on an open d shell can be several times too narrow.", "r²SCAN+rVV10 can choose the wrong magnetic order, or give one to a crystal that really has none."], "caution": "Some of these results are doubtful; see the notes after them.", "values": {"electron_mass_mₑ": 7.6, "electron_masses_by_direction_mₑ": {"in the ab plane": 6.5, "along c": 12}, "electron_density_of_states_mass_mₑ": 7.5, "effective_density_of_conduction_states_at_300_K_per_cm3": 5.1e+20, "distance_to_the_next_conduction_band_of_its_spin_eV": 0.0, "hole_mass_mₑ": 8.3, "hole_masses_by_direction_mₑ": {"in the ab plane": 10, "along c": 6.0}, "hole_density_of_states_mass_mₑ": 9.0, "effective_density_of_valence_states_at_300_K_per_cm3": 6.7e+20, "distance_to_the_next_valence_band_of_its_spin_eV": 0.0}, "structure": {"cell": {"a": 6.681, "c": 12.509}, "sites": [["Na", "2b", 0, 0, 0], ["Li", "2c", "1/3", "2/3", 0.25], ["Tc", "2d", "2/3", "1/3", 0.25], ["Br", "12i", 0.0175, 0.3681, 0.6333]], "relaxed_in": "r²SCAN+rVV10", "starting_structure": "a calculated one from the Alexandria database"}, "ground_state": {"method": "r²SCAN+rVV10", "program": "dft", "energy_above_hull_meV_per_atom": 15, "magnetic_order": "antiferromagnetic"}, "notes_on_the_results": {"notes": ["The magnetic cell is twice as large as the crystal's primitive cell. That folds the bands, so the next band can be the same one, brought from another wavevector."], "on_the_method": {"known_error": "We have no test on magnets or on bands as narrow as its electrons' and holes', whose masses depend strongly on the functional, and whose real carriers often hop as small polarons."}}, "run_times": {"this_property": ["r²SCAN+rVV10 single point with band energies, 9 runs (36 atoms, 54 k-points, spin-polarised): from 21 s (bands at 1 k-point) to 4.8 min (bands at 160 k-points) on 16 vCPUs, summing to 24 min.", "BoltzTraP2, band interpolation and Boltzmann transport (36 atoms, 38 bands, 392 irreducible k-points): 10 s on 4 vCPUs (AMD EPYC).", "Together these used 6.4 vCPU-hours."]}}